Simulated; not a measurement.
{"formula": "Si2ON2", "space_group": "Cmc2_1", "property": "point defect", "of": {"defect": "Hf on Si's site"}, "method": {"name": "HSE06 supercell at one k-point, with the atoms relaxed from where r²SCAN left them after a search in PBEsol, and corrected for its size, with r²SCAN's changes of energy in a larger supercell of 160 atoms", "program": "VASP 6.6.1, with our DFT code for the band gap and the permittivities, and pydefect 0.10.1 for the correction", "known_error": "Twelve levels of V to Ni in five semiconductors, none an oxide or halide, lay 0.2 eV too near the valence band on average and up to 0.75; it binds localised holes less deeply than our study in r²SCAN, by up to 2 eV in the widest gaps; those tests had no larger supercell, no relaxation in the hybrid and no 4d or 5d guest. This method failed a later check on impurities of many sorts, though it would have passed without the cases in Ge. It missed 11 of 52 measured levels, and we allowed at most a fifth. With each missed one put at a band edge, it was off by 17% of the gap on average, and a guess of mid-gap by 24%. That leaves out 54 more, which it hadn't settled or hadn't been run for. Of the 33 in hosts other than Ge it missed 2, and was off by 9%, against that guess's 24%."}, "notes": ["Charges from +2 to −4 were calculated, in a supercell of 80 atoms whose images lie 10.5 Å apart. There, at one mean-value k-point, away from Γ, VASP relaxed 48 defect structures with PBEsol, and then, with r²SCAN, the best at each charge that the defect held. A relaxation stops, often at its first step in the second functional, once it is predicted to gain under 4 meV more in the first or 8 meV in the second, and that gain is counted. One that runs out of steps may have up to 50 meV left. The size correction (after Kumagai and Oba) uses a static permittivity of 5.3 to 6.4 by axis.", "An electron that might trap itself beside it wasn't sought.", "Spin–orbit coupling is left out, though it is strong in the 5d shell of Hf, so any level or spin that involves that shell is less sure.", "The remaining notes are on the crystal's structure and ground state.", "The gap in r²SCAN is typically 20 to 30% too narrow, by our tests."], "caution": "Some of these results are doubtful; see the notes after them.", "values": {"stable_charges": null, "transition_levels": null}, "structure": {"cell": {"a": 8.885, "b": 5.501, "c": 4.856}, "sites": [["Si", "8b", 0.1768, 0.1506, 0], ["O", "4a", 0, 0.2108, 0.0513], ["N", "8b", 0.2183, 0.1241, 0.6552]], "relaxed_in": "r²SCAN", "starting_structure": "a measured one from the Crystallography Open Database"}, "ground_state": {"method": "r²SCAN", "program": "our DFT code", "energy_above_hull_meV_per_atom": 0, "magnetic_order": "none"}, "notes_on_the_results": {"notes": ["VASP then relaxed the perfect cell and eight of the defect's structures in HSE06, on the same lattice. The perfect cell's atoms moved by up to 0.03 Å, which gained 0.02 eV, and the defect's structures were given the same moves beforehand. The valence-band top is the perfect cell's highest level, moved by r²SCAN's step from its k-point to the true top. The gap of 6.59 eV is HSE06's by our DFT code on r²SCAN's structure, less the 0.02 eV by which relaxing narrowed it at the cell's k-point.", "With r²SCAN, VASP also relaxed the states that are stable or nearly so in a larger supercell, of 160 atoms whose images lie 13.2 Å apart, and corrected them likewise. That changed their energies by −0.04 eV at +1, −0.08 eV at 0, −0.07 eV at −1 and −0.06 eV at −2. HSE06 wasn't run in that cell, and its energies at those charges are given the same changes.", "Its levels in HSE06 aren't settled, since the study in r²SCAN, with self-interaction taken out, traps a hole on it, and the hybrid binds it less than that study does, and by under 0.6 eV if at all, starting from a structure from that study.", "Counting from the valence-band top, the study from r²SCAN's energies, in HSE06's gap of 6.61 eV on r²SCAN's structure, has (+1/0) at 0.49 eV; (0/−2) at 5.48 eV. That study's energy at a charge of +1 isn't plain r²SCAN's, whose self-interaction tends to spread a carrier. The trapped hole's energy is taken from its orbital, as calculated in the same structure without that carrier.", "These further numbers aren't settled. By HSE06's own states, at +2, +1, 0, −1, −2, −3 and −4, (+1/0) lies 0.12 eV inside the valence band, and (0/−2) lies 1.12 eV below the conduction-band bottom.", "The functionals r²SCAN and DD-RSH-CAM agree that this defect can turn positive (a donor level) or negative (an acceptor level), but not on its charges: in r²SCAN it is stable at a charge of +1, 0 and −2; in DD-RSH-CAM at +1, 0, −2 and −3. A level counts here however deep it is, and needn't dope the crystal. The defect has no settled list of charges in HSE06. Of the levels that can be compared, (+1/0) differs most: r²SCAN and DD-RSH-CAM put it 7% and 12% of the way up their gaps, and differ by 5% of the gap. Levels that aren't settled in HSE06 are left out of this comparison, and the functionals may differ more on those. These results aren't independent: each hybrid starts from r²SCAN's structures and spins and tries no other charge, and r²SCAN takes HSE06's band edges.", "Across a series of dopants on Si's site in this crystal, r²SCAN, HSE06 and DD-RSH-CAM mostly agree on the trend of the levels that all three give as values. Among 9 dopants, 36 pairs of those levels have the same charges and lie at least 5% of the gap apart in some functional, and all three put 34 of these pairs in the same order. That leaves out any level that one of them doesn't settle, on which they may agree less. On whether a dopant can turn positive, negative, both or neither anywhere in the gap, they agree for 6 of the 7 whose stable charges all three give."]}, "run_times": {"this_property": ["Our DFT code, r²SCAN single point (10 atoms, 72 k-points): 4 s on 4 vCPUs (AMD EPYC).", "Our DFT code, HSE06 single point with band energies (10 atoms, 60 k-points, bands at 2 k-points): 28 s on 16 vCPUs (AMD EPYC).", "Our DFT code, r²SCAN single point with band energies (10 atoms, 180 k-points, bands at 4 k-points): 5 s on 4 vCPUs (AMD EPYC).", "Our DFT code, r²SCAN DFPT Γ-point phonons, permittivity and Born charges with their ground state (10 atoms, 72 k-points, further k-points of its own for the field's response): 14 s on 16 vCPUs (AMD EPYC).", "pydefect, finite-size charge corrections, 62 runs: 2 to 3 s each on 4 vCPUs, summing to 2.6 min.", "Its runs, timed or not, include those on the perfect crystal, and the semilocal search for the defect's structures."]}}